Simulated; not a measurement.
{"material": "amorphous La₀.₈Mg₀.₂O₁.₄ on GaN", "family": "amorphous insulators on GaN and silicon carbide", "design": {"channel": "GaN", "host": "La", "guest": "Mg", "share": 0.2, "nitrogen": 0}, "what": "one periodic stack of amorphous La₀.₈Mg₀.₂O₁.₄ and GaN(0001), with two interfaces", "formula": "Ga120La32Mg8H18N120O65", "method": "Quenched from the melt with the learned potential PET-MAD, and partly relaxed in r²SCAN with the channel's inner planes held. The barriers use this stack's line-up, HSE06 edges for the channel, and dielectric-dependent PBE0 edges for the vibrating glass. The channel is two mirrored halves, whose backs are capped with hydrogen and face each other across a gap.", "check_against_measurements": {"summary": "Barriers for holes were compared with 18 photoemission values from three groups, mostly of simple oxides on GaN. A change of insulator within one group's values was 0.63 eV off, against 1.03 eV for predicting no change, but among the metal oxides alone it was hardly better than predicting no change. Barriers for electrons failed the same check (1.6 eV off, no better than no change), and oxynitrides, the interface's own dipole and the other properties are unchecked.", "properties": {"barrier for holes": {"bar": "missed, with an error in a change of 0.63 eV, where 0.5 was allowed and predicting no change gives 1.03", "least_change_taken_as_resolved": "0.65 eV"}}, "failed": {"barrier for electrons": "an error in a change of 1.63 eV, against a bar of 0.50 and 1.60 for predicting no change"}}, "known_limit": "Against 12 measured cases on GaN and SiC, ten of this method's conduction edges were within about 0.8 eV, as often high as low. MgO's was about 3 eV too low, and that of an oxide of Al and Ti 1.5 eV too high. So a change in the barrier for electrons between insulators was no better than predicting none.", "caveats": ["By our own rule, a cell is partly crystallised if its cations' strongest Bragg peak is over half a perfect crystal's. Glassy ones have 0.15 to 0.4 of it, and some lie between.", "The hybrid's gaps of these glasses can miss those of real films by about 2 eV either way. Silica's is 9.9 eV against a measured 8.9 (Afanas'ev and Stesmans, 2000), and MgO's barriers on GaN are 2.3 eV for holes and 0.1 for electrons, against a measured 1.2 and 2.8 (Supardan and colleagues, 2019)."], "against_photoemission": "This very pair wasn't compared. In the check's La₂O₃ on GaN, the barrier for holes is 0.97 eV below one group's measured value. This design may miss by another amount.", "quench_ps": 13.8, "partly_crystallised": false, "strongest_bragg_peak_of_the_cations": 0.311, "barriers_ev": {"electrons": 1.323, "holes": 0.715}, "r2scan_gap_at_one_k_point_ev": 2.349, "largest_force_left_ev_angstrom": 0.331, "structure_from_learned_potential": {"lattice_angstrom": [[9.567, 5.524, 0.0], [-9.567, 5.524, 0.0], [0.0, 0.0, 47.082]], "sites_fractional": [["Ga", 0.0028, 0.499, 0.5962], ["Ga", 0.1704, 0.8347, 0.5979], ["Ga", 0.0102, 0.0051, 0.5952], ["Ga", 0.1718, 0.3347, 0.5968], ["Ga", 0.3292, 0.6651, 0.5954], ["Ga", 0.3484, 0.1765, 0.5978], ["Ga", 0.5011, 0.5092, 0.5955], ["Ga", 0.6667, 0.8372, 0.5971], ["Ga", 0.501, 0.0024, 0.5856], ["Ga", 0.6708, 0.3374, 0.5873], ["Ga", 0.8305, 0.6665, 0.5978], ["Ga", 0.8419, 0.1663, 0.5992], ["N", 0.1655, 0.6687, 0.5822], ["N", 0.3342, 0.0039, 0.5819], ["N", 0.1797, 0.1719, 0.5825], ["N", 0.3338, 0.503, 0.5814], ["N", 0.4995, 0.834, 0.5814], ["N", 0.5061, 0.3422, 0.5814], ["N", 0.6693, 0.6734, 0.5825], ["N", 0.8373, 0.0012, 0.583], ["N", 0.6732, 0.169, 0.583], ["N", 0.8376, 0.5036, 0.5817], ["N", 0.0017, 0.8312, 0.5835], ["N", 0.0012, 0.3313, 0.5825], ["Ga", 0.1665, 0.6672, 0.541], ["Ga", 0.3294, 0.0, 0.5399], ["Ga", 0.1682, 0.168, 0.5412], ["Ga", 0.3326, 0.4997, 0.5406], ["Ga", 0.5, 0.8298, 0.5395], ["Ga", 0.498, 0.3343, 0.5397], ["Ga", 0.6675, 0.6677, 0.5412], ["Ga", 0.834, 0.0001, 0.5415], ["Ga", 0.6706, 0.1677, 0.539], ["Ga", 0.837, 0.5037, 0.5399], ["Ga", 1.0, 0.8328, 0.5416], ["Ga", 0.0006, 0.333, 0.5414], ["N", 0.0, 0.5, 0.5272], ["N", 0.1667, 0.8333, 0.5272], ["N", 0.0, 0.0, 0.5272], ["N", 0.1667, 0.3333, 0.5272], ["N", 0.3333, 0.6667, 0.5272], ["N", 0.3333, 0.1667, 0.5272], ["N", 0.5, 0.5, 0.5272], ["N", 0.6667, 0.8333, 0.5272], ["N", 0.5, 0.0, 0.5272], ["N", 0.6667, 0.3333, 0.5272], ["N", 0.8333, 0.6667, 0.5272], ["N", 0.8333, 0.1667, 0.5272], ["Ga", 0.0, 0.5, 0.4856], ["Ga", 0.1667, 0.8333, 0.4856], ["Ga", 0.0, 0.0, 0.4856], ["Ga", 0.1667, 0.3333, 0.4856], ["Ga", 0.3333, 0.6667, 0.4856], ["Ga", 0.3333, 0.1667, 0.4856], ["Ga", 0.5, 0.5, 0.4856], ["Ga", 0.6667, 0.8333, 0.4856], ["Ga", 0.5, 0.0, 0.4856], ["Ga", 0.6667, 0.3333, 0.4856], ["Ga", 0.8333, 0.6667, 0.4856], ["Ga", 0.8333, 0.1667, 0.4856], ["N", 0.1667, 0.6667, 0.472], ["N", 0.3333, 1.0, 0.472], ["N", 0.1667, 0.1667, 0.472], ["N", 0.3333, 0.5, 0.472], ["N", 0.5, 0.8333, 0.472], ["N", 0.5, 0.3333, 0.472], ["N", 0.6667, 0.6667, 0.472], ["N", 0.8333, 1.0, 0.472], ["N", 0.6667, 0.1667, 0.472], ["N", 0.8333, 0.5, 0.472], ["N", 0.0, 0.8333, 0.472], ["N", 1.0, 0.3333, 0.472], ["Ga", 0.1667, 0.6667, 0.4304], ["Ga", 0.3333, 1.0, 0.4304], ["Ga", 0.1667, 0.1667, 0.4304], ["Ga", 0.3333, 0.5, 0.4304], ["Ga", 0.5, 0.8333, 0.4304], ["Ga", 0.5, 0.3333, 0.4304], ["Ga", 0.6667, 0.6667, 0.4304], ["Ga", 0.8333, 1.0, 0.4304], ["Ga", 0.6667, 0.1667, 0.4304], ["Ga", 0.8333, 0.5, 0.4304], ["Ga", 0.0, 0.8333, 0.4304], ["Ga", 1.0, 0.3333, 0.4304], ["N", 0.0, 0.5, 0.4168], ["N", 0.1667, 0.8333, 0.4168], ["N", 0.0, 0.0, 0.4168], ["N", 0.1667, 0.3333, 0.4168], ["N", 0.3333, 0.6667, 0.4168], ["N", 0.3333, 0.1667, 0.4168], ["N", 0.5, 0.5, 0.4168], ["N", 0.6667, 0.8333, 0.4168], ["N", 0.5, 0.0, 0.4168], ["N", 0.6667, 0.3333, 0.4168], ["N", 0.8333, 0.6667, 0.4168], ["N", 0.8333, 0.1667, 0.4168], ["Ga", 0.0, 0.5, 0.3753], ["Ga", 0.1667, 0.8333, 0.3753], ["Ga", 0.0, 0.0, 0.3753], ["Ga", 0.1667, 0.3333, 0.3753], ["Ga", 0.3333, 0.6667, 0.3753], ["Ga", 0.3333, 0.1667, 0.3753], ["Ga", 0.5, 0.5, 0.3753], ["Ga", 0.6667, 0.8333, 0.3753], ["Ga", 0.5, 0.0, 0.3753], ["Ga", 0.6667, 0.3333, 0.3753], ["Ga", 0.8333, 0.6667, 0.3753], ["Ga", 0.8333, 0.1667, 0.3753], ["N", 0.1667, 0.6667, 0.3617], ["N", 0.3333, 1.0, 0.3617], ["N", 0.1667, 0.1667, 0.3617], ["N", 0.3333, 0.5, 0.3617], ["N", 0.5, 0.8333, 0.3617], ["N", 0.5, 0.3333, 0.3617], ["N", 0.6667, 0.6667, 0.3617], ["N", 0.8333, 1.0, 0.3617], ["N", 0.6667, 0.1667, 0.3617], ["N", 0.8333, 0.5, 0.3617], ["N", 0.0, 0.8333, 0.3617], ["N", 1.0, 0.3333, 0.3617], ["H", 0.3333, 1.0, 0.34], ["H", 0.1667, 0.1667, 0.34], ["H", 0.3333, 0.5, 0.34], ["H", 0.5, 0.8333, 0.34], ["H", 0.6667, 0.6667, 0.34], ["H", 0.6667, 0.1667, 0.34], ["H", 0.8333, 0.5, 0.34], ["H", 0.0, 0.8333, 0.34], ["H", 1.0, 0.3333, 0.34], ["Ga", 0.0079, 0.4981, 0.9978], ["Ga", 0.1573, 0.8201, 0.0014], ["Ga", 0.0026, 0.0034, 0.9987], ["Ga", 0.1667, 0.3303, 0.999], ["Ga", 0.3436, 0.6648, 0.9995], ["Ga", 0.3348, 0.159, 0.0005], ["Ga", 0.4952, 0.4949, 0.0136], ["Ga", 0.6671, 0.8322, 0.9993], ["Ga", 0.4951, 0.9936, 0.9983], ["Ga", 0.67, 0.3426, 0.9991], ["Ga", 0.838, 0.671, 1.0], ["Ga", 0.8207, 0.1615, 0.9994], ["N", 0.173, 0.6599, 0.0135], ["N", 0.3281, 0.9897, 0.0134], ["N", 0.1712, 0.1673, 0.0132], ["N", 0.3277, 0.4946, 0.0157], ["N", 0.5034, 0.834, 0.0137], ["N", 0.4992, 0.3286, 0.0149], ["N", 0.6656, 0.6639, 0.0145], ["N", 0.8323, 0.9994, 0.0127], ["N", 0.6569, 0.1677, 0.013], ["N", 0.8417, 0.5035, 0.0124], ["N", 0.9984, 0.8365, 0.0143], ["N", 0.9964, 0.3263, 0.0123], ["Ga", 0.1671, 0.6652, 0.0549], ["Ga", 0.3329, 0.9978, 0.055], ["Ga", 0.1669, 0.1667, 0.0547], ["Ga", 0.3282, 0.4995, 0.0571], ["Ga", 0.5005, 0.8339, 0.0549], ["Ga", 0.5001, 0.3284, 0.0569], ["Ga", 0.6709, 0.6708, 0.0565], ["Ga", 0.834, 0.0006, 0.0545], ["Ga", 0.6651, 0.1662, 0.0546], ["Ga", 0.8353, 0.5006, 0.0544], ["Ga", 0.0004, 0.8348, 0.0553], ["Ga", 0.999, 0.3324, 0.0543], ["N", 0.0, 0.5, 0.0688], ["N", 0.1667, 0.8333, 0.0688], ["N", 0.0, 0.0, 0.0688], ["N", 0.1667, 0.3333, 0.0688], ["N", 0.3333, 0.6667, 0.0688], ["N", 0.3333, 0.1667, 0.0688], ["N", 0.5, 0.5, 0.0688], ["N", 0.6667, 0.8333, 0.0688], ["N", 0.5, 0.0, 0.0688], ["N", 0.6667, 0.3333, 0.0688], ["N", 0.8333, 0.6667, 0.0688], ["N", 0.8333, 0.1667, 0.0688], ["Ga", 0.0, 0.5, 0.1103], ["Ga", 0.1667, 0.8333, 0.1103], ["Ga", 0.0, 0.0, 0.1103], ["Ga", 0.1667, 0.3333, 0.1103], ["Ga", 0.3333, 0.6667, 0.1103], ["Ga", 0.3333, 0.1667, 0.1103], ["Ga", 0.5, 0.5, 0.1103], ["Ga", 0.6667, 0.8333, 0.1103], ["Ga", 0.5, 0.0, 0.1103], ["Ga", 0.6667, 0.3333, 0.1103], ["Ga", 0.8333, 0.6667, 0.1103], ["Ga", 0.8333, 0.1667, 0.1103], ["N", 0.1667, 0.6667, 0.1239], ["N", 0.3333, 1.0, 0.1239], ["N", 0.1667, 0.1667, 0.1239], ["N", 0.3333, 0.5, 0.1239], ["N", 0.5, 0.8333, 0.1239], ["N", 0.5, 0.3333, 0.1239], ["N", 0.6667, 0.6667, 0.1239], ["N", 0.8333, 1.0, 0.1239], ["N", 0.6667, 0.1667, 0.1239], ["N", 0.8333, 0.5, 0.1239], ["N", 0.0, 0.8333, 0.1239], ["N", 1.0, 0.3333, 0.1239], ["Ga", 0.1667, 0.6667, 0.1655], ["Ga", 0.3333, 1.0, 0.1655], ["Ga", 0.1667, 0.1667, 0.1655], ["Ga", 0.3333, 0.5, 0.1655], ["Ga", 0.5, 0.8333, 0.1655], ["Ga", 0.5, 0.3333, 0.1655], ["Ga", 0.6667, 0.6667, 0.1655], ["Ga", 0.8333, 1.0, 0.1655], ["Ga", 0.6667, 0.1667, 0.1655], ["Ga", 0.8333, 0.5, 0.1655], ["Ga", 0.0, 0.8333, 0.1655], ["Ga", 1.0, 0.3333, 0.1655], ["N", 0.0, 0.5, 0.1791], ["N", 0.1667, 0.8333, 0.1791], ["N", 0.0, 0.0, 0.1791], ["N", 0.1667, 0.3333, 0.1791], ["N", 0.3333, 0.6667, 0.1791], ["N", 0.3333, 0.1667, 0.1791], ["N", 0.5, 0.5, 0.1791], ["N", 0.6667, 0.8333, 0.1791], ["N", 0.5, 0.0, 0.1791], ["N", 0.6667, 0.3333, 0.1791], ["N", 0.8333, 0.6667, 0.1791], ["N", 0.8333, 0.1667, 0.1791], ["Ga", 0.0, 0.5, 0.2207], ["Ga", 0.1667, 0.8333, 0.2207], ["Ga", 0.0, 0.0, 0.2207], ["Ga", 0.1667, 0.3333, 0.2207], ["Ga", 0.3333, 0.6667, 0.2207], ["Ga", 0.3333, 0.1667, 0.2207], ["Ga", 0.5, 0.5, 0.2207], ["Ga", 0.6667, 0.8333, 0.2207], ["Ga", 0.5, 0.0, 0.2207], ["Ga", 0.6667, 0.3333, 0.2207], ["Ga", 0.8333, 0.6667, 0.2207], ["Ga", 0.8333, 0.1667, 0.2207], ["N", 0.1667, 0.6667, 0.2342], ["N", 0.3333, 1.0, 0.2342], ["N", 0.1667, 0.1667, 0.2342], ["N", 0.3333, 0.5, 0.2342], ["N", 0.5, 0.8333, 0.2342], ["N", 0.5, 0.3333, 0.2342], ["N", 0.6667, 0.6667, 0.2342], ["N", 0.8333, 1.0, 0.2342], ["N", 0.6667, 0.1667, 0.2342], ["N", 0.8333, 0.5, 0.2342], ["N", 0.0, 0.8333, 0.2342], ["N", 1.0, 0.3333, 0.2342], ["H", 0.3333, 1.0, 0.2559], ["H", 0.1667, 0.1667, 0.2559], ["H", 0.3333, 0.5, 0.2559], ["H", 0.5, 0.8333, 0.2559], ["H", 0.6667, 0.6667, 0.2559], ["H", 0.6667, 0.1667, 0.2559], ["H", 0.8333, 0.5, 0.2559], ["H", 0.0, 0.8333, 0.2559], ["H", 1.0, 0.3333, 0.2559], ["La", 0.3649, 0.1214, 0.8521], ["Mg", 0.006, 0.3358, 0.6516], ["O", 0.117, 0.0634, 0.8488], ["O", 0.0353, 0.0211, 0.6335], ["O", 0.0265, 0.4861, 0.9583], ["La", 0.994, 0.658, 0.6646], ["O", 0.568, 0.5934, 0.7861], ["O", 0.8076, 0.3325, 0.9091], ["O", 0.4613, 0.1376, 0.8069], ["La", 0.8659, 0.4469, 0.73], ["O", 0.0286, 0.8319, 0.9097], ["O", 0.3103, 0.7435, 0.9174], ["O", 0.6403, 0.3218, 0.7518], ["Mg", 0.6241, 0.8355, 0.8646], ["La", 0.8513, 0.9607, 0.6616], ["O", 0.8046, 0.6284, 0.6359], ["O", 0.1358, 0.3561, 0.7859], ["O", 0.2293, 0.8564, 0.8401], ["O", 0.7126, 0.6145, 0.9103], ["Mg", 0.5094, 0.8249, 0.9384], ["O", 0.0191, 0.1195, 0.9035], ["O", 0.5258, 0.8702, 0.7525], ["O", 0.9906, 0.4883, 0.6345], ["La", 0.6431, 0.3626, 0.8007], ["O", 0.1878, 0.3502, 0.9597], ["O", 0.6163, 0.9272, 0.8286], ["O", 0.8081, 0.8454, 0.8559], ["O", 0.8719, 0.6592, 0.8176], ["La", 0.1282, 0.2852, 0.7254], ["La", 0.2305, 0.1997, 0.9325], ["La", 0.0048, 0.8887, 0.728], ["La", 0.4516, 0.9213, 0.7967], ["O", 0.052, 0.6944, 0.7199], ["La", 0.1265, 0.1423, 0.7983], ["O", 0.4153, 0.1928, 0.6348], ["La", 0.0898, 0.742, 0.7943], ["O", 0.2035, 0.1155, 0.7112], ["O", 0.1735, 0.3447, 0.635], ["La", 0.9558, 0.266, 0.9327], ["O", 0.6438, 0.8843, 0.9049], ["La", 0.2505, 0.6716, 0.8708], ["O", 0.8468, 0.1605, 0.6382], ["La", 0.7621, 0.0254, 0.7437], ["O", 0.9852, 0.8582, 0.6807], ["O", 0.7899, 0.2746, 0.811], ["La", 0.5674, 0.5055, 0.8726], ["O", 0.0044, 0.6031, 0.8775], ["La", 0.5674, 0.5514, 0.9487], ["O", 0.2861, 0.6864, 0.7941], ["La", 0.9134, 0.5878, 0.9311], ["La", 0.1733, 0.3204, 0.8699], ["O", 0.4126, 0.4083, 0.9096], ["O", 0.9125, 0.2694, 0.7435], ["O", 0.2907, 0.5502, 0.7371], ["O", 0.9941, 0.5182, 0.7744], ["La", 0.8436, 0.8799, 0.928], ["La", 0.3085, 0.7874, 0.7242], ["Mg", 0.9407, 0.3148, 0.7847], ["La", 0.2527, 0.9059, 0.9329], ["O", 0.4763, 0.9673, 0.9587], ["O", 0.9163, 0.0504, 0.7096], ["La", 0.3961, 0.1515, 0.7399], ["La", 0.5311, 0.63, 0.7357], ["O", 0.7738, 0.1579, 0.9615], ["O", 0.4623, 0.643, 0.8559], ["Mg", 0.786, 0.1026, 0.8229], ["O", 0.3862, 0.1061, 0.9011], ["O", 0.6598, 0.8085, 0.9606], ["O", 0.1001, 0.3943, 0.6885], ["La", 0.9995, 0.7977, 0.8614], ["O", 0.3335, 0.6837, 0.634], ["O", 0.8126, 0.6791, 0.9617], ["O", 0.1038, 0.7643, 0.9646], ["O", 0.3609, 0.1504, 0.9618], ["O", 0.2843, 0.9238, 0.7603], ["O", 0.2902, 0.2419, 0.7643], ["Mg", 0.2214, 0.5519, 0.94], ["O", 0.2031, 0.8545, 0.6367], ["La", 0.8698, 0.3793, 0.8605], ["O", 0.875, 0.0683, 0.7898], ["La", 0.2198, 0.0485, 0.6639], ["O", 0.0177, 0.9048, 0.7821], ["O", 0.4913, 0.4776, 0.6968], ["La", 0.3631, 0.5269, 0.812], ["O", 0.154, 0.477, 0.8433], ["O", 0.3584, 0.3397, 0.8389], ["O", 0.6459, 0.8609, 0.635], ["La", 0.5945, 0.1898, 0.934], ["La", 0.3347, 0.5224, 0.6657], ["O", 0.1446, 0.4491, 0.9038], ["Mg", 0.9381, 0.0367, 0.8666], ["O", 0.6597, 0.3857, 0.9608], ["La", 0.7799, 0.7974, 0.7997], ["O", 0.636, 0.3551, 0.8528], ["O", 0.3705, 0.9783, 0.693], ["O", 0.9206, 0.191, 0.8537], ["O", 0.4532, 0.7578, 0.69], ["O", 0.4916, 0.508, 0.6339], ["La", 0.4577, 0.894, 0.6544], ["O", 0.7973, 0.4689, 0.6862], ["La", 0.6061, 0.4279, 0.6606], ["Mg", 0.1746, 0.532, 0.7688], ["O", 0.0198, 0.0335, 0.9601], ["O", 0.3891, 0.6443, 0.9625], ["O", 0.7673, 0.8083, 0.7461]]}, "structure_after_r2scan": {"lattice_angstrom": [[9.567, 5.524, 0.0], [-9.567, 5.524, 0.0], [0.0, 0.0, 47.082]], "sites_fractional": [["Ga", 0.0022, 0.4973, 0.5963], ["Ga", 0.1682, 0.8316, 0.5981], ["Ga", 0.0082, 0.0033, 0.5957], ["Ga", 0.1718, 0.3337, 0.5973], ["Ga", 0.3285, 0.6635, 0.596], ["Ga", 0.3472, 0.1735, 0.5978], ["Ga", 0.5002, 0.5082, 0.5961], ["Ga", 0.6654, 0.836, 0.5977], ["Ga", 0.5001, 0.0009, 0.5866], ["Ga", 0.6707, 0.3365, 0.5878], ["Ga", 0.8296, 0.6644, 0.5981], ["Ga", 0.8415, 0.1647, 0.5996], ["N", 0.1651, 0.6669, 0.5821], ["N", 0.3329, 0.0013, 0.5818], ["N", 0.1785, 0.17, 0.5828], ["N", 0.3334, 0.5018, 0.5816], ["N", 0.4986, 0.8326, 0.5815], ["N", 0.5053, 0.3406, 0.5816], ["N", 0.6684, 0.6722, 0.5827], ["N", 0.8363, 0.9999, 0.583], ["N", 0.6725, 0.1676, 0.5829], ["N", 0.8373, 0.5023, 0.5815], ["N", 0.0006, 0.8301, 0.5835], ["N", 0.0012, 0.3297, 0.5826], ["Ga", 0.1665, 0.6669, 0.5413], ["Ga", 0.3296, 0.9997, 0.5402], ["Ga", 0.1681, 0.1679, 0.5416], ["Ga", 0.3324, 0.4996, 0.541], ["Ga", 0.4998, 0.8299, 0.54], ["Ga", 0.4981, 0.3345, 0.5401], ["Ga", 0.6674, 0.6677, 0.5416], ["Ga", 0.8339, 0.9999, 0.5418], ["Ga", 0.6704, 0.1674, 0.5395], ["Ga", 0.8369, 0.5036, 0.5402], ["Ga", 0.9998, 0.8326, 0.542], ["Ga", 0.0007, 0.3328, 0.5417], ["N", 0.0, 0.5, 0.5272], ["N", 0.1667, 0.8333, 0.5272], ["N", 0.0, 0.0, 0.5272], ["N", 0.1667, 0.3333, 0.5272], ["N", 0.3333, 0.6667, 0.5272], ["N", 0.3333, 0.1667, 0.5272], ["N", 0.5, 0.5, 0.5272], ["N", 0.6667, 0.8333, 0.5272], ["N", 0.5, 0.0, 0.5272], ["N", 0.6667, 0.3333, 0.5272], ["N", 0.8333, 0.6667, 0.5272], ["N", 0.8333, 0.1667, 0.5272], ["Ga", 0.0, 0.5, 0.4856], ["Ga", 0.1667, 0.8333, 0.4856], ["Ga", 0.0, 0.0, 0.4856], ["Ga", 0.1667, 0.3333, 0.4856], ["Ga", 0.3333, 0.6667, 0.4856], ["Ga", 0.3333, 0.1667, 0.4856], ["Ga", 0.5, 0.5, 0.4856], ["Ga", 0.6667, 0.8333, 0.4856], ["Ga", 0.5, 0.0, 0.4856], ["Ga", 0.6667, 0.3333, 0.4856], ["Ga", 0.8333, 0.6667, 0.4856], ["Ga", 0.8333, 0.1667, 0.4856], ["N", 0.1667, 0.6667, 0.472], ["N", 0.3333, 1.0, 0.472], ["N", 0.1667, 0.1667, 0.472], ["N", 0.3333, 0.5, 0.472], ["N", 0.5, 0.8333, 0.472], ["N", 0.5, 0.3333, 0.472], ["N", 0.6667, 0.6667, 0.472], ["N", 0.8333, 1.0, 0.472], ["N", 0.6667, 0.1667, 0.472], ["N", 0.8333, 0.5, 0.472], ["N", 0.0, 0.8333, 0.472], ["N", 1.0, 0.3333, 0.472], ["Ga", 0.1667, 0.6667, 0.4304], ["Ga", 0.3333, 1.0, 0.4304], ["Ga", 0.1667, 0.1667, 0.4304], ["Ga", 0.3333, 0.5, 0.4304], ["Ga", 0.5, 0.8333, 0.4304], ["Ga", 0.5, 0.3333, 0.4304], ["Ga", 0.6667, 0.6667, 0.4304], ["Ga", 0.8333, 1.0, 0.4304], ["Ga", 0.6667, 0.1667, 0.4304], ["Ga", 0.8333, 0.5, 0.4304], ["Ga", 0.0, 0.8333, 0.4304], ["Ga", 1.0, 0.3333, 0.4304], ["N", 0.0, 0.5, 0.4168], ["N", 0.1667, 0.8333, 0.4168], ["N", 0.0, 0.0, 0.4168], ["N", 0.1667, 0.3333, 0.4168], ["N", 0.3333, 0.6667, 0.4168], ["N", 0.3333, 0.1667, 0.4168], ["N", 0.5, 0.5, 0.4168], ["N", 0.6667, 0.8333, 0.4168], ["N", 0.5, 0.0, 0.4168], ["N", 0.6667, 0.3333, 0.4168], ["N", 0.8333, 0.6667, 0.4168], ["N", 0.8333, 0.1667, 0.4168], ["Ga", 0.0, 0.5, 0.3753], ["Ga", 0.1667, 0.8333, 0.3753], ["Ga", 0.0, 0.0, 0.3753], ["Ga", 0.1667, 0.3333, 0.3753], ["Ga", 0.3333, 0.6667, 0.3753], ["Ga", 0.3333, 0.1667, 0.3753], ["Ga", 0.5, 0.5, 0.3753], ["Ga", 0.6667, 0.8333, 0.3753], ["Ga", 0.5, 0.0, 0.3753], ["Ga", 0.6667, 0.3333, 0.3753], ["Ga", 0.8333, 0.6667, 0.3753], ["Ga", 0.8333, 0.1667, 0.3753], ["N", 0.1667, 0.6667, 0.3617], ["N", 0.3333, 1.0, 0.3617], ["N", 0.1667, 0.1667, 0.3617], ["N", 0.3333, 0.5, 0.3617], ["N", 0.5, 0.8333, 0.3617], ["N", 0.5, 0.3333, 0.3617], ["N", 0.6667, 0.6667, 0.3617], ["N", 0.8333, 1.0, 0.3617], ["N", 0.6667, 0.1667, 0.3617], ["N", 0.8333, 0.5, 0.3617], ["N", 0.0, 0.8333, 0.3617], ["N", 1.0, 0.3333, 0.3617], ["H", 0.3333, 1.0, 0.34], ["H", 0.1667, 0.1667, 0.34], ["H", 0.3333, 0.5, 0.34], ["H", 0.5, 0.8333, 0.34], ["H", 0.6667, 0.6667, 0.34], ["H", 0.6667, 0.1667, 0.34], ["H", 0.8333, 0.5, 0.34], ["H", 0.0, 0.8333, 0.34], ["H", 1.0, 0.3333, 0.34], ["Ga", 0.005, 0.4997, 0.9974], ["Ga", 0.1554, 0.8213, 0.0014], ["Ga", 0.0016, 0.0042, 0.9985], ["Ga", 0.1633, 0.3312, 0.9986], ["Ga", 0.3414, 0.6666, 0.9995], ["Ga", 0.3317, 0.1612, 1.0], ["Ga", 0.4942, 0.496, 0.013], ["Ga", 0.6652, 0.8337, 0.9993], ["Ga", 0.4943, 0.9966, 0.9981], ["Ga", 0.6684, 0.3436, 0.9991], ["Ga", 0.8364, 0.6725, 0.9996], ["Ga", 0.8203, 0.1631, 0.9989], ["N", 0.1708, 0.6608, 0.0136], ["N", 0.3265, 0.9921, 0.0132], ["N", 0.1691, 0.169, 0.0133], ["N", 0.3267, 0.4958, 0.0154], ["N", 0.5017, 0.8361, 0.0137], ["N", 0.4975, 0.3295, 0.0149], ["N", 0.6642, 0.6654, 0.0146], ["N", 0.8315, 0.0008, 0.0127], ["N", 0.6566, 0.1694, 0.013], ["N", 0.8396, 0.5051, 0.0125], ["N", 0.9968, 0.8372, 0.0145], ["N", 0.9945, 0.3283, 0.0124], ["Ga", 0.1668, 0.6652, 0.0547], ["Ga", 0.3327, 0.9982, 0.0546], ["Ga", 0.1666, 0.1669, 0.0545], ["Ga", 0.328, 0.4995, 0.0567], ["Ga", 0.5003, 0.8344, 0.0547], ["Ga", 0.4999, 0.3287, 0.0565], ["Ga", 0.6706, 0.6708, 0.0562], ["Ga", 0.8339, 0.0009, 0.0542], ["Ga", 0.665, 0.1664, 0.0544], ["Ga", 0.8353, 0.5009, 0.0542], ["Ga", 1.0, 0.8349, 0.0552], ["Ga", 0.9987, 0.3326, 0.054], ["N", 0.0, 0.5, 0.0688], ["N", 0.1667, 0.8333, 0.0688], ["N", 0.0, 0.0, 0.0688], ["N", 0.1667, 0.3333, 0.0688], ["N", 0.3333, 0.6667, 0.0688], ["N", 0.3333, 0.1667, 0.0688], ["N", 0.5, 0.5, 0.0688], ["N", 0.6667, 0.8333, 0.0688], ["N", 0.5, 0.0, 0.0688], ["N", 0.6667, 0.3333, 0.0688], ["N", 0.8333, 0.6667, 0.0688], ["N", 0.8333, 0.1667, 0.0688], ["Ga", 0.0, 0.5, 0.1103], ["Ga", 0.1667, 0.8333, 0.1103], ["Ga", 0.0, 0.0, 0.1103], ["Ga", 0.1667, 0.3333, 0.1103], ["Ga", 0.3333, 0.6667, 0.1103], ["Ga", 0.3333, 0.1667, 0.1103], ["Ga", 0.5, 0.5, 0.1103], ["Ga", 0.6667, 0.8333, 0.1103], ["Ga", 0.5, 0.0, 0.1103], ["Ga", 0.6667, 0.3333, 0.1103], ["Ga", 0.8333, 0.6667, 0.1103], ["Ga", 0.8333, 0.1667, 0.1103], ["N", 0.1667, 0.6667, 0.1239], ["N", 0.3333, 1.0, 0.1239], ["N", 0.1667, 0.1667, 0.1239], ["N", 0.3333, 0.5, 0.1239], ["N", 0.5, 0.8333, 0.1239], ["N", 0.5, 0.3333, 0.1239], ["N", 0.6667, 0.6667, 0.1239], ["N", 0.8333, 1.0, 0.1239], ["N", 0.6667, 0.1667, 0.1239], ["N", 0.8333, 0.5, 0.1239], ["N", 0.0, 0.8333, 0.1239], ["N", 1.0, 0.3333, 0.1239], ["Ga", 0.1667, 0.6667, 0.1655], ["Ga", 0.3333, 1.0, 0.1655], ["Ga", 0.1667, 0.1667, 0.1655], ["Ga", 0.3333, 0.5, 0.1655], ["Ga", 0.5, 0.8333, 0.1655], ["Ga", 0.5, 0.3333, 0.1655], ["Ga", 0.6667, 0.6667, 0.1655], ["Ga", 0.8333, 1.0, 0.1655], ["Ga", 0.6667, 0.1667, 0.1655], ["Ga", 0.8333, 0.5, 0.1655], ["Ga", 0.0, 0.8333, 0.1655], ["Ga", 1.0, 0.3333, 0.1655], ["N", 0.0, 0.5, 0.1791], ["N", 0.1667, 0.8333, 0.1791], ["N", 0.0, 0.0, 0.1791], ["N", 0.1667, 0.3333, 0.1791], ["N", 0.3333, 0.6667, 0.1791], ["N", 0.3333, 0.1667, 0.1791], ["N", 0.5, 0.5, 0.1791], ["N", 0.6667, 0.8333, 0.1791], ["N", 0.5, 0.0, 0.1791], ["N", 0.6667, 0.3333, 0.1791], ["N", 0.8333, 0.6667, 0.1791], ["N", 0.8333, 0.1667, 0.1791], ["Ga", 0.0, 0.5, 0.2207], ["Ga", 0.1667, 0.8333, 0.2207], ["Ga", 0.0, 0.0, 0.2207], ["Ga", 0.1667, 0.3333, 0.2207], ["Ga", 0.3333, 0.6667, 0.2207], ["Ga", 0.3333, 0.1667, 0.2207], ["Ga", 0.5, 0.5, 0.2207], ["Ga", 0.6667, 0.8333, 0.2207], ["Ga", 0.5, 0.0, 0.2207], ["Ga", 0.6667, 0.3333, 0.2207], ["Ga", 0.8333, 0.6667, 0.2207], ["Ga", 0.8333, 0.1667, 0.2207], ["N", 0.1667, 0.6667, 0.2342], ["N", 0.3333, 1.0, 0.2342], ["N", 0.1667, 0.1667, 0.2342], ["N", 0.3333, 0.5, 0.2342], ["N", 0.5, 0.8333, 0.2342], ["N", 0.5, 0.3333, 0.2342], ["N", 0.6667, 0.6667, 0.2342], ["N", 0.8333, 1.0, 0.2342], ["N", 0.6667, 0.1667, 0.2342], ["N", 0.8333, 0.5, 0.2342], ["N", 0.0, 0.8333, 0.2342], ["N", 1.0, 0.3333, 0.2342], ["H", 0.3333, 1.0, 0.2559], ["H", 0.1667, 0.1667, 0.2559], ["H", 0.3333, 0.5, 0.2559], ["H", 0.5, 0.8333, 0.2559], ["H", 0.6667, 0.6667, 0.2559], ["H", 0.6667, 0.1667, 0.2559], ["H", 0.8333, 0.5, 0.2559], ["H", 0.0, 0.8333, 0.2559], ["H", 1.0, 0.3333, 0.2559], ["La", 0.3574, 0.1413, 0.8525], ["Mg", 0.0043, 0.3333, 0.6518], ["O", 0.0991, 0.0705, 0.8485], ["O", 0.0284, 0.0156, 0.6339], ["O", 0.0182, 0.4883, 0.9581], ["La", 0.9871, 0.6485, 0.6657], ["O", 0.5562, 0.5655, 0.7928], ["O", 0.7928, 0.3398, 0.9078], ["O", 0.4264, 0.1484, 0.8042], ["La", 0.8451, 0.4344, 0.7302], ["O", 0.0237, 0.8432, 0.9093], ["O", 0.2987, 0.7493, 0.9181], ["O", 0.6168, 0.3776, 0.7502], ["Mg", 0.6044, 0.8423, 0.8651], ["La", 0.8444, 0.9521, 0.6627], ["O", 0.8014, 0.6216, 0.6357], ["O", 0.1196, 0.3502, 0.7893], ["O", 0.213, 0.8544, 0.8385], ["O", 0.708, 0.6246, 0.9095], ["Mg", 0.5016, 0.8295, 0.9387], ["O", 0.0032, 0.1217, 0.9033], ["O", 0.5146, 0.9389, 0.7539], ["O", 0.9891, 0.485, 0.6343], ["La", 0.6236, 0.3771, 0.8009], ["O", 0.178, 0.3506, 0.9595], ["O", 0.581, 0.9408, 0.8322], ["O", 0.7876, 0.848, 0.8549], ["O", 0.8502, 0.6368, 0.821], ["La", 0.1096, 0.2657, 0.7243], ["La", 0.2204, 0.2058, 0.9307], ["La", 0.0012, 0.8734, 0.729], ["La", 0.4246, 0.9351, 0.7992], ["O", 0.0321, 0.6732, 0.7197], ["La", 0.1141, 0.1344, 0.7977], ["O", 0.4144, 0.183, 0.6343], ["La", 0.0689, 0.724, 0.7941], ["O", 0.1905, 0.1025, 0.7103], ["O", 0.1724, 0.3419, 0.6354], ["La", 0.9432, 0.2736, 0.9303], ["O", 0.6332, 0.8862, 0.9053], ["La", 0.2377, 0.6802, 0.8713], ["O", 0.8444, 0.1583, 0.6384], ["La", 0.7444, 0.0041, 0.7456], ["O", 0.9791, 0.8493, 0.6812], ["O", 0.7654, 0.2725, 0.8101], ["La", 0.5563, 0.5195, 0.8718], ["O", 0.9903, 0.61, 0.879], ["La", 0.5634, 0.5554, 0.9479], ["O", 0.2751, 0.6912, 0.7881], ["La", 0.9086, 0.5948, 0.9299], ["La", 0.1457, 0.3251, 0.8665], ["O", 0.4159, 0.4148, 0.9106], ["O", 0.8925, 0.2528, 0.7441], ["O", 0.3012, 0.5345, 0.7398], ["O", 0.9796, 0.5059, 0.7735], ["La", 0.8373, 0.8872, 0.9282], ["La", 0.3107, 0.7839, 0.7273], ["Mg", 0.9219, 0.3043, 0.7854], ["La", 0.244, 0.9138, 0.9335], ["O", 0.473, 0.9756, 0.9588], ["O", 0.903, 0.0339, 0.7107], ["La", 0.3795, 0.1421, 0.7396], ["La", 0.5247, 0.5532, 0.7397], ["O", 0.7739, 0.1576, 0.9612], ["O", 0.4426, 0.6492, 0.8557], ["Mg", 0.7597, 0.1015, 0.8238], ["O", 0.3745, 0.1104, 0.901], ["O", 0.6536, 0.8122, 0.9609], ["O", 0.0975, 0.3921, 0.6887], ["La", 0.9889, 0.8053, 0.8611], ["O", 0.33, 0.6782, 0.6342], ["O", 0.8096, 0.6841, 0.9617], ["O", 0.0996, 0.7656, 0.965], ["O", 0.353, 0.1591, 0.9612], ["O", 0.2348, 0.9147, 0.7576], ["O", 0.2679, 0.2379, 0.7611], ["Mg", 0.2146, 0.5571, 0.9399], ["O", 0.1966, 0.8471, 0.6367], ["La", 0.8506, 0.3922, 0.8582], ["O", 0.8532, 0.0578, 0.7925], ["La", 0.2127, 0.0397, 0.6642], ["O", 0.9912, 0.8886, 0.7846], ["O", 0.4735, 0.4427, 0.695], ["La", 0.3454, 0.5335, 0.8115], ["O", 0.1267, 0.4913, 0.8424], ["O", 0.3399, 0.3476, 0.8399], ["O", 0.6431, 0.8582, 0.6353], ["La", 0.5819, 0.1968, 0.9327], ["La", 0.3336, 0.5197, 0.6672], ["O", 0.142, 0.4547, 0.9036], ["Mg", 0.9175, 0.04, 0.8663], ["O", 0.6546, 0.3875, 0.9612], ["La", 0.7656, 0.7858, 0.8015], ["O", 0.6046, 0.3496, 0.8532], ["O", 0.3569, 0.9677, 0.6938], ["O", 0.8945, 0.1949, 0.8548], ["O", 0.4388, 0.7537, 0.6905], ["O", 0.4886, 0.5043, 0.6342], ["La", 0.447, 0.8891, 0.6556], ["O", 0.7878, 0.4509, 0.6852], ["La", 0.5982, 0.4118, 0.659], ["Mg", 0.1597, 0.5168, 0.7666], ["O", 0.0198, 0.0314, 0.9601], ["O", 0.3825, 0.6471, 0.9624], ["O", 0.7315, 0.7754, 0.7488]]}, "definitions": "The barrier for holes is the channel's valence edge less the insulator's, and that for electrons is the insulator's conduction edge less the channel's. By our own rule, the glass's valence edge passes over one filled level for every 20 anions, which in oxides usually puts it 0.2 to 0.7 eV under the highest, and with nitrogen can put it further. Its conduction edge passes over up to as many empty levels that are spread over fewer than ten atoms.", "run_times": ["r²SCAN and HSE06 on the channel's crystal (4 atoms): 11 s on 16 vCPUs (Intel Xeon).", "melt, quench and vibrations of the glass with PET-MAD, 6 runs (96 atoms): 672 to 782 s each on 4 vCPUs (Intel Xeon).", "r²SCAN relaxation of the glass in the DFT code, 6 runs (96 atoms): 94 to 1,003 s each on 16 vCPUs (AMD EPYC).", "levels of the glass in the DFT code, once with HSE06 and twice with dielectric-dependent PBE0, 6 runs (96 atoms): 298 to 543 s each on 16 vCPUs (AMD EPYC, Intel Xeon).", "melt and quench of the insulator on the channel with PET-MAD, 10 runs (273 atoms): 1,064 to 3,438 s each on 16 vCPUs (AMD EPYC).", "r²SCAN relaxation of the stack in the DFT code, 10 runs (363 atoms): 436 to 802 s each on 16 vCPUs (AMD EPYC, Intel Xeon)."]}